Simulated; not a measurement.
{"formula": "Cs2RbCa2F7", "space_group": "I4/mmm", "property": "Bader charges", "method": {"name": "r²SCAN, with Bader's analysis of the density", "program": "our DFT code", "known_error": "In our tests on over 100 crystals, our DFT code's and VASP's mean charges of an element differed by 0.01 e in the median, and by about 0.3 e at most, in perchlorates, where our DFT code's match a calculation with all the electrons."}, "notes": ["A Bader charge is not an oxidation state: in a salt it's usually smaller, and in an alloy it also counts how the atoms share the space.", "Our own script averages the atoms' charges, and gives any maximum of the density on a bond between two like atoms of a non-metal or metalloid to those atoms.", "The remaining notes are on the crystal's structure and ground state.", "The gap of a halide in r²SCAN is typically 25 to 35% too narrow, by our tests."], "values": {"mean_charges_e": {"Cs": 0.9, "Rb": 0.91, "Ca": 1.66, "F": -0.86}, "mean_basin_volumes_Å3": {"Cs": 35.2, "Rb": 26.0, "Ca": 11.3, "F": 16.8}}, "structure": {"cell": {"a": 4.473, "c": 23.731}, "sites": [["Cs", "4e", 0, 0, 0.1862], ["Rb", "2a", 0, 0, 0], ["Ca", "4e", 0, 0, 0.4061], ["F", "2b", 0, 0, 0.5], ["F", "4e", 0, 0, 0.3114], ["F", "8g", 0, 0.5, 0.092]], "relaxed_in": "r²SCAN", "starting_structure": "a calculated one from the Alexandria database"}, "ground_state": {"method": "r²SCAN", "program": "our DFT code", "energy_above_hull_meV_per_atom": 7, "magnetic_order": "none"}, "run_times": {"this_property": ["Our DFT code, r²SCAN single point with Bader charges (12 atoms, 243 k-points): 18 s on 4 vCPUs (Intel Xeon)."]}}